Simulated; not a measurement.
{"formula": "GdMo2SbO9", "space_group": "C2/c", "property": "relaxed structure and formation energy", "method": {"name": "r²SCAN", "program": "dft", "known_error": "On oxides and halides in our tests, it missed measured formation enthalpies by 0.07 eV per atom and volumes by 1% on average. Its competing phases and elements may have used any of our builds. Put on one zero, their energies agreed within 0.13 meV per atom in nine of ten, but about one magnetic run in fifty ended in another state."}, "notes": ["A learned potential took the relaxation's first steps, and DFT finished it. No distortion of lower symmetry was looked for, except any that an order of spins or orbitals brings, so the crystal may be unstable against one.", "The values with spin–orbit coupling rest on a further run, with no atom moved and the spins started along c. All the others leave it out.", "The hull is built from a list of measured and predicted phases of these elements, in the same method. Most of those were relaxed by a learned potential and then loosely by DFT, which in a few left the potential's cell as it was.", "In our tests the cohesive energies of 22 transition metals missed by 0.4 eV per atom on average, and a compound carries its elements' errors in proportion.", "A label such as Gd1 counts that element's sites, in the structure's order.", "Our list of phases has no other structure of this formula, so none was compared.", "In a wide-gap oxide of Ti, V, Nb, Ta, Mo or W, the gap in r²SCAN is typically 0 to 15% below the measured edge of absorption, by our tests.", "r²SCAN can choose the wrong magnetic order, or give one to a crystal that really has none."], "caution": "Some of these results are doubtful; see the notes after them.", "structure": {"cell": {"a": 12.985, "b": 14.243, "c": 10.792, "beta": 123.8}, "sites": [["Gd", "4e", 0, 0.1252, 0.25], ["Gd", "4e", 0, 0.6725, 0.25], ["Mo", "8f", 0.1537, 0.1063, 0.0272], ["Mo", "8f", 0.2468, 0.1877, 0.6964], ["Sb", "8f", 0.1348, 0.4835, 0.5353], ["O", "8f", 0.0183, 0.4422, 0.6005], ["O", "8f", 0.0798, 0.0156, 0.8999], ["O", "8f", 0.0838, 0.213, 0.9367], ["O", "8f", 0.1197, 0.2625, 0.2757], ["O", "8f", 0.1371, 0.0876, 0.1771], ["O", "8f", 0.1404, 0.1638, 0.5075], ["O", "8f", 0.18, 0.2677, 0.7559], ["O", "8f", 0.1886, 0.4083, 0.9248], ["O", "8f", 0.2105, 0.4221, 0.1998]], "relaxed_in": "r²SCAN", "before_relaxation": {"source": "a calculated one from the Materials Project", "space_group": "C2/c", "cell": {"a": 13.159, "b": 14.456, "c": 10.926, "beta": 123.61}, "sites": [["Gd", "4e", 0, 0.1253, 0.25], ["Gd", "4e", 0, 0.6727, 0.25], ["Mo", "8f", 0.1535, 0.1062, 0.0268], ["Mo", "8f", 0.2471, 0.187, 0.6952], ["Sb", "8f", 0.1344, 0.4843, 0.5358], ["O", "8f", 0.0178, 0.4419, 0.6006], ["O", "8f", 0.0796, 0.0153, 0.899], ["O", "8f", 0.0845, 0.2134, 0.936], ["O", "8f", 0.1181, 0.2628, 0.2741], ["O", "8f", 0.1356, 0.0882, 0.1769], ["O", "8f", 0.143, 0.1623, 0.5055], ["O", "8f", 0.1775, 0.2669, 0.7519], ["O", "8f", 0.1876, 0.4082, 0.9225], ["O", "8f", 0.211, 0.4224, 0.1999]]}}, "values": {"formation_energy_eV_per_atom": -2.37, "energy_above_hull_meV_per_atom": 0, "cohesive_energy_eV_per_atom": 5.71, "band_gap_eV": 3.44, "gap_is_direct": false, "least_direct_gap_eV": 3.48, "density_g_per_cm3": 4.93, "volume_Å3_per_atom": 15.95, "magnetic_order": "ferromagnetic", "kind_of_order_is_decided_in_this_method": false, "net_moment_μB_per_formula_unit": 7.0, "formation_energy_with_spin_orbit_eV_per_atom": -2.366, "band_gap_with_spin_orbit_eV": 3.44, "dimensions_of_bonding": 3, "is_polar": false, "nearest_neighbours_Å": {"Mo–O": 1.74, "Sb–O": 1.99, "Gd–O": 2.34}, "neighbours": {"Gd1 and Gd2": "8 O at 2.34 to 2.46 Å", "Mo1 and Mo2": "4 O at 1.74 to 1.82 Å [MoO₄ tetrahedron, angles 100 to 114°]", "Sb": "4 O at 1.99 to 2.28 Å [SbO₄, all to one side, with angles of 74 to 149°]", "O1": "2 Sb at 1.99 and 2.08 Å (103° apart) and 1 Gd at 2.40 Å", "O2, O3, O4, O5, O6 and O7": "1 Mo at 1.74 to 1.77 Å and 1 Gd at 2.34 to 2.46 Å", "O8": "1 Mo at 1.82 Å, 1 Sb at 2.28 Å and 1 Gd at 2.40 Å", "O9": "1 Mo at 1.82 Å and 1 Sb at 2.00 Å (Mo–O–Sb 163°)"}, "shortest_distances_of_other_pairs_Å": {"Sb–Sb": 3.18, "Mo–Sb": 3.62, "Gd–Sb": 3.71, "Gd–Mo": 3.86, "Mo–Mo": 3.86}, "lowest_mixture_of_other_formulas": [{"formula": "Gd2Mo3O12", "space_group": "C2/c", "share_of_atoms": 0.654, "formation_energy_eV_per_atom": -2.701, "structure_is_from": "the Materials Project"}, {"formula": "MoSb2O6", "space_group": "P-1", "share_of_atoms": 0.346, "formation_energy_eV_per_atom": -1.727, "structure_is_from": "the Materials Project"}], "energy_above_that_mixture_meV_per_atom": -6}, "notes_on_the_results": {"notes": ["The lowest orders that were compared lie within 1 meV per magnetic atom of each other, so in this method the crystal would order only below about 10 K, if at all, unless other pairs of spins couple more strongly.", "Through its 8 O, Gd1 shares corners with 8 Mo. Through its 8 O, Gd2 shares edges with 2 Sb, and corners with 6 Mo and 2 Sb. Through its 4 O, Mo1 shares corners with 4 Gd and 1 Sb. Through its 4 O, Mo2 shares corners with 3 Gd and 1 Sb. Through its 4 O, Sb shares edges with 1 Gd and 1 Sb, and corners with 1 Gd and 2 Mo.", "The formation energy is relative to ferromagnetic hcp Gd, bcc Mo, rhombohedral Sb and O₂ molecules.", "The relaxed crystal is itself among the listed phases, one from the Materials Project, and the Materials Project or the COD lists a sample in its space group.", "The magnetic order is undecided, since the lowest states are too close to rank with confidence.", "The band gap is indirect, from Γ to a point near k = (0.42, 0, 0.11). At their nearest, the two edges' k-points lie 0.29 Å⁻¹ apart. Both edges of the gap belong to the majority spin. The least direct gap within one spin lies at a point near k = (0.42, 0, 0.11). Here k is in the reciprocal axes of the conventional cell."]}, "run_times": {"relaxation_and_ground_state": ["The learned potential PET-OMat, first guess at the structure, which DFT may not use (52 atoms): 12 s on 4 vCPUs (Intel Xeon).", "r²SCAN single point, 31 runs (spin-polarised): from 18 s (52 atoms, 16 k-points, light settings) to 95 s (104 atoms, 9 k-points, light settings) on 16 vCPUs (AMD EPYC), summing to 23 min.", "r²SCAN relaxation (52 atoms, 18 k-points, spin-polarised, 9 steps): 68 s on 16 vCPUs (AMD EPYC).", "r²SCAN single point with band energies, 3 runs (52 atoms, spin-polarised): from 28 s (2×2×2 k-mesh, bands at 13 k-points) to 1.8 min (48 k-points, bands at 59 k-points) on 16 vCPUs (AMD EPYC), summing to 3.4 min.", "r²SCAN+SOC single point with band energies (52 atoms, 2×2×2 k-mesh, bands at 13 k-points): 1.8 min on 16 vCPUs (AMD EPYC).", "Together these used 7.7 vCPU-hours."]}}